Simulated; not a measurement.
{"material": "amorphous Ge₁₈P₇Te₇₅", "nominal_atomic_percent": {"Ge": 18.0, "P": 7.0, "Te": 75.0}, "how_its_cells_were_made": "A learned potential (a NEP) cooled 6 melts of about 100 atoms (starting temperature 1200 K) at 0.7 K/ps, under 0.3 GPa, and another, PET-MAD, annealed them. VASP, in r²SCAN+rVV10 without spin, then relaxed each glass's atoms and volume at 0 K. The melts were cooled under a load, which was chosen to bring six trial glasses near their measured densities. So fast a quench leaves more disorder than a real glass has, and the composition may really crystallise or unmix.", "cell": "Number 4 of 6. One cell's values scatter about the glass's.", "atoms_in_the_cell": {"Ge": 18, "P": 8, "Te": 76}, "structure": {"method": "A learned potential's quench, last relaxed in r²SCAN+rVV10 by our DFT code.", "cubic_cell_side_angstrom": 15.192, "positions_angstrom": {"Ge": [[0.9, 14.85, 5.45], [11.89, 7.13, 0.78], [13.44, 1.36, 0.53], [11.39, 8.89, 12.69], [1.38, 14.55, 1.37], [2.44, 6.77, 8.62], [9.54, 4.78, 8.46], [4.74, 5.99, 11.99], [2.03, 12.71, 13.39], [14.59, 9.73, 13.17], [6.35, 7.47, 5.6], [11.64, 4.29, 3.53], [14.07, 10.3, 5.3], [15.03, 6.32, 10.56], [8.92, 12.02, 13.77], [7.19, 10.87, 6.24], [15.02, 6.75, 4.07], [4.07, 0.04, 7.96]], "P": [[4.38, 4.76, 6.82], [2.97, 6.43, 6.34], [10.35, 10.05, 1.59], [12.67, 8.81, 10.67], [6.17, 5.93, 7.41], [12.54, 10.27, 14.19], [12.47, 9.43, 1.02], [8.42, 13.0, 9.05]], "Te": [[6.37, 1.05, 8.63], [12.3, 0.9, 12.23], [0.05, 14.2, 12.57], [9.5, 6.43, 1.49], [10.88, 0.4, 3.7], [6.22, 3.98, 11.14], [13.89, 11.01, 10.99], [9.12, 6.89, 9.99], [14.24, 14.02, 15.17], [9.89, 13.98, 12.25], [14.32, 2.85, 11.91], [9.95, 2.79, 10.13], [4.83, 3.98, 4.49], [2.92, 5.89, 0.55], [3.38, 14.26, 14.98], [6.27, 14.88, 11.05], [6.95, 10.99, 8.9], [4.31, 7.82, 10.14], [10.76, 10.7, 4.0], [5.12, 10.49, 12.54], [1.27, 12.81, 7.31], [8.87, 9.59, 12.84], [13.63, 5.41, 1.99], [10.21, 12.42, 0.83], [4.01, 12.59, 7.79], [12.91, 4.77, 10.38], [5.63, 6.43, 3.31], [1.59, 8.39, 3.08], [6.36, 12.59, 14.09], [7.66, 14.67, 5.24], [4.84, 9.53, 6.11], [7.04, 3.93, 0.39], [13.19, 13.83, 5.73], [3.28, 12.08, 11.24], [12.82, 3.57, 5.76], [7.71, 4.12, 6.67], [4.57, 2.9, 1.11], [12.61, 11.38, 7.27], [4.43, 12.64, 3.79], [13.12, 0.12, 8.54], [11.17, 9.2, 8.7], [7.27, 1.89, 13.74], [11.68, 5.69, 7.2], [1.76, 4.58, 9.86], [9.98, 6.16, 4.19], [11.12, 1.87, 14.66], [9.34, 12.99, 6.68], [7.71, 15.16, 0.55], [8.48, 5.25, 12.15], [12.89, 8.09, 4.74], [6.61, 9.58, 2.25], [4.08, 10.62, 1.86], [0.0, 1.58, 7.39], [1.47, 10.08, 5.41], [0.17, 8.06, 8.66], [5.6, 0.58, 2.33], [2.63, 4.84, 13.13], [1.47, 1.87, 2.16], [2.23, 0.49, 9.91], [0.48, 7.32, 12.94], [8.67, 8.72, 5.73], [4.09, 1.2, 11.83], [7.21, 12.18, 3.62], [3.38, 0.92, 5.64], [0.92, 5.04, 5.8], [13.57, 1.14, 3.15], [9.91, 2.62, 2.35], [10.53, 12.22, 10.21], [6.14, 7.28, 13.78], [1.04, 10.8, 14.91], [13.32, 12.09, 3.42], [0.28, 2.75, 14.82], [11.69, 6.41, 13.49], [3.71, 8.41, 14.54], [10.51, 1.04, 8.04], [1.36, 12.71, 3.16]]}}, "density": {"method": "The volume that VASP's r²SCAN+rVV10 gave after the learned potential's quench.", "known_error": "It was about 4% under the measured density in 32 chalcogenide glasses and films.", "g_per_cm3": 5.33}, "thermal_conductivity": {"method": "Calculated by the harmonic theory of Allen and Feldman, in r²SCAN+rVV10 without spin, by our plane-wave PAW DFT code. That relaxed the cell's atoms again at its volume, to 0.003 eV/Å, and found its force constants by perturbation theory, at 300 eV and Γ. They were interpolated to 4×4×4 wavevectors. The long-ranged forces of the Born charges are left out in this cell, where the filled and empty levels at that k-point, which may be a defect's, lie within 0.5 eV, and the levels there are smeared by 0.05 eV. A mode's diffusivity sums its couplings to the others by the heat flux, and we gave that sum's delta function a Gaussian's standard deviation of 0.28 meV, which is four spacings of the lower half of the modes. The modes have Bose–Einstein statistics, and the structure is frozen at every temperature. Anharmonicity, the long free paths of sound waves, any electrons' heat and a film's interfaces are left out.", "known_error": "It usually reads low, and it failed its check on changes. For about 35 chalcogenide glasses and films at room temperature, it gave a median of about 0.75 of the measured value, and 0.6 to 1.15 for eight in ten. Most bulk selenides read about 0.7, as did Ge₂Sb₂Te₅, the best-measured film, while one laboratory's films and two Te-rich glasses mostly read high. It followed the changes among bulk Ge–Ga–Se glasses, but among like tellurides it did worse than assuming none. Other temperatures are unchecked, and many such glasses soften or crystallise below 600 K.", "at_300_k_w_per_m_k": 0.122, "along_x_y_and_z_at_300_k_w_per_m_k": [0.133, 0.119, 0.115], "by_temperature_w_per_m_k": {"100 K": 0.116, "150 K": 0.12, "200 K": 0.121, "250 K": 0.122, "300 K": 0.122, "400 K": 0.123, "500 K": 0.123, "600 K": 0.123}}, "run_times": ["r²SCAN+rVV10 relaxation, perturbation theory and Allen–Feldman sums in our DFT code (102 atoms): 3,268 s on 16 vCPUs (AMD EPYC)."]}